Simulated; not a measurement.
{"reaction": "RhCp(cod) + H2 → RhH(cod) + CpH", "what": "Exchange of Cp in (1,5-cyclooctadiene)(cyclopentadienyl)rhodium with H2, in the gas", "ligands": {"Cp": "cyclopentadienyl", "cod": "1,5-cyclooctadiene"}, "about": "Each species is calculated as one uncharged molecule in vacuum, in its lowest form found, whatever its form in a real solid, liquid or vapour. Molecules are chosen to fill series, and some have never been made.", "series": ["Exchange of Cp in MCp(cod) with H2, in the gas", "Exchange of X in Rh(cod)X with H2, in the gas"], "method": {"program": "The DFT code, in Gaussian basis sets, with all electrons and scalar relativity (X2C).", "structures": "Shapes, conformers and spins were searched with the learned potential OrbMol-v2. The lowest few of each spin were then relaxed in PBE0-D3(BJ), which also gave the harmonic vibrations. That used x2c-TZVPPall on C and H, and the energies' basis on other atoms.", "energies": "Single points on those structures, each with a search for lower electronic states, in x2c-TZVPPall (quadruple zeta from K on) with added diffuse functions, and with no counterpoise correction. Open shells are unrestricted, and so is a singlet where that lowers it. Each species has the spin that is lowest in ωB97M-V, which is the main method. ωB97M(2) is a double hybrid. Its second-order term can fail badly for a partly filled d shell, above all in the first row.", "CCSD(T)": "On restricted Hartree–Fock orbitals, in x2c-TZVPPall, plus MP2's change on going to x2c-QZVPPall with added diffuse functions. Hf to Hg instead have cc-pwCVTZ-PP and cc-pwCVQZ-PP, with core potentials. The valence is correlated, with any shells just under it, and the rest is frozen. It isn't extrapolated to a complete basis.", "thermal_terms": "An ideal gas at 1 bar, of rigid rotors with PBE0-D3(BJ)'s unscaled harmonic vibrations. The entropy of modes under about 100 cm⁻¹ is damped by Grimme's formula. Only one conformer counts, so entropies and free energies of floppy molecules are rough. All the methods share these terms, and the spin–orbit shift.", "charges_and_bond_orders": "Intrinsic charges and spin populations come from the DFT code's own form of intrinsic atomic orbitals, and bond orders are Wiberg–Mayer indices in similar orbitals.", "spin_orbit_coupling": "Its shift is that of self-consistent two-component PBE0, in a triple-zeta basis with spin–orbit core potentials on heavy atoms. A light degenerate radical has its first-order lowering instead, and a free F, Cl or Br atom has its hydride's shift plus that lowering (an atom's from the DFT code's built-in PBE atom)."}, "check_against_measurements": "This reaction counts as unchecked, as the check had too few cases like it. On 30 measured exchange enthalpies (nearly all the mean, per ligand, of replacing all of a centre's halides, methyls or hydrides with HF or water), ωB97M-V is off by a mean of 5 kJ/mol (11%), and passes the marks that were set beforehand.", "check_of_the_search": "Of 139 random reactions that were searched again, with 2.5 times the effort and other random starts, 0 of 263 species and 2 of 32 saddles came out over 4 kJ/mol lower. The largest fall in a barrier was 41 kJ/mol (13%). The reaction enthalpies moved by a mean of 0.1 kJ/mol (0.04%). That leaves out 1 whose repeat hadn't ended.", "products_less_reactants": {"enthalpy_at_298_K_kJ_per_mol": {"ωB97M-V": 205.9, "PBE0-D3(BJ)": 202.8, "r²SCAN-D4": 206.7, "ωB97M(2)": 240.4, "CCSD(T)": 223.6}, "agreement": "The 5 values agree on its sign. They span 38 kJ/mol, or 18% of ωB97M-V's.", "its_parts_kJ_per_mol": {"ωB97M-V electronic energy": 197.7, "spin–orbit shift": -0.1, "PBE0-D3(BJ) zero-point energy": 14.1, "heating to 298 K": -5.7}, "PBE0-D3(BJ)_entropy_at_298_K_J_per_mol_K": 64, "ωB97M-V_Gibbs_energy_at_1_bar_kJ_per_mol": {"298 K": 187, "500 K": 173, "700 K": 161}, "D3(BJ)_dispersion's_part_of_PBE0's_value_kJ_per_mol": 18.5}, "barrier": {"path": "One step, in the reactant's spin, in which one molecule of the co-reactant binds to the centre, and passes a hydrogen to the leaving ligand's donor atom. No other mechanism was searched, and one may be faster. Oxidative addition followed by reductive elimination, a common path on a centre with d electrons to spare, wasn't searched.", "search": "It's the lowest found in 24 tries with the learned potential OrbMol-v2, refined in PBE0-D3(BJ). It was followed downhill to both sides in PBE0-D3(BJ) too.", "check_against_measurements": "This kind of step is unchecked, as the check had no such case. A check on 9 measured activation energies (of β-hydride elimination from alkyls of B, Al and Ga, and of the decay of SiH4, Si2H6 and GeH4) missed its marks, as only 5 gave a saddle in PBE0. With ωB97M-V added for such saddles, 9 of the same cases give one, and ωB97M-V is off by a mean of 10 kJ/mol (6.3%), and most on Si2H6, whose saddle lies under its products. Its changes between like molecules are 83% off, and too few are clear for a verdict.", "notes": ["In enthalpy the saddle lies below the separate products, so parting those takes more than this barrier."], "from_the_separate_reactants_to_the_saddle_without_tunnelling": {"enthalpy_at_298_K_kJ_per_mol": {"ωB97M-V": 160.5, "PBE0-D3(BJ)": 139.7, "r²SCAN-D4": 132.2, "ωB97M(2)": 170.8, "CCSD(T)": 165.3}, "agreement": "The 5 values agree on its sign. They span 39 kJ/mol, or 24% of ωB97M-V's.", "its_parts_kJ_per_mol": {"ωB97M-V electronic energy": 160.5, "spin–orbit shift": 0.0, "PBE0-D3(BJ) zero-point energy": 6.4, "heating to 298 K": -6.4}, "PBE0-D3(BJ)_entropy_at_298_K_J_per_mol_K": -120, "ωB97M-V_Gibbs_energy_at_1_bar_kJ_per_mol": {"298 K": 196, "500 K": 222, "700 K": 248}, "D3(BJ)_dispersion's_part_of_PBE0's_value_kJ_per_mol": -4.7}, "saddle_in_PBE0-D3(BJ)": {"imaginary_wavenumber_cm⁻¹": 1091, "breaking": [{"bond": "H–H", "length_Å": 1.213, "order": 0.26}, {"bond": "Rh–C", "length_Å": 2.71, "order": 0.06}], "forming": [{"bond": "C–H", "length_Å": 1.432, "order": 0.44}, {"bond": "Rh–H", "length_Å": 1.618, "order": 0.49}], "moving_hydrogen's_intrinsic_charge_e": 0.13, "centre's_intrinsic_charge_e": 0.5, "atoms_Å": "Rh 0.000 0.000 0.000; C 2.074 -1.449 -0.971; C 0.746 -1.959 -0.603; C 0.834 -2.327 0.750; C 2.187 -2.212 1.163; C 2.953 -1.765 0.111; H 2.380 -1.272 -1.994; H 0.012 -2.307 -1.316; H 0.036 -2.760 1.336; H 2.545 -2.410 2.164; H 3.996 -1.487 0.156; C -2.220 1.320 -1.701; C -1.191 2.395 -1.347; C -0.400 2.068 -0.109; C -0.934 1.568 1.088; C -2.409 1.332 1.325; C -2.829 -0.104 0.996; C -2.054 -0.703 -0.144; C -1.747 -0.066 -1.334; H -2.422 1.353 -2.774; H -3.173 1.521 -1.211; H -1.676 3.376 -1.249; H -0.481 2.491 -2.172; H 0.547 2.595 -0.038; H -0.340 1.716 1.985; H -2.994 2.048 0.744; H -2.641 1.538 2.371; H -2.654 -0.731 1.874; H -3.907 -0.154 0.797; H -1.983 -1.788 -0.126; H -1.427 -0.689 -2.163; H 1.438 0.464 0.580; H 1.777 -0.171 -0.396"}}, "rates": {"method": "Transition-state theory for this one path, with no tunnelling or recrossing, for a free precursor molecule in 100 Pa of the co-reactant. It's capped where the step or its reverse would outrun the collisions of hard spheres 5 Å across. Oxidative addition followed by reductive elimination, a common path on a centre with d electrons to spare, wasn't searched. It's the forward rate alone, in the high-pressure limit, so a small molecule at a reactor's pressure can be far slower, and a surface far faster. The rates aren't checked against measurements, and an error of 10 kJ/mol changes one 8-fold at 300 °C. The methods share their entropies, whose error can be tenfold too, and isn't in the spread.", "200 °C": {"log10_of_the_rate_per_s": {"ωB97M-V": -14.1, "PBE0-D3(BJ)": -12.2, "r²SCAN-D4": -12.7, "ωB97M(2)": -16.4, "CCSD(T)": -14.6}, "spread_across_methods_in_powers_of_ten": 4.2, "in_ωB97M-V": {"set_by": "the saddle", "ΔH_kJ_per_mol": 158, "log10_of_the_prefactor_of_exp(−ΔH/RT)_per_s": 3.4}}, "300 °C": {"log10_of_the_rate_per_s": {"ωB97M-V": -11.0, "PBE0-D3(BJ)": -9.1, "r²SCAN-D4": -8.8, "ωB97M(2)": -11.9, "CCSD(T)": -11.4}, "spread_across_methods_in_powers_of_ten": 3.2, "in_ωB97M-V": {"set_by": "the saddle", "ΔH_kJ_per_mol": 157, "log10_of_the_prefactor_of_exp(−ΔH/RT)_per_s": 3.4}}, "400 °C": {"log10_of_the_rate_per_s": {"ωB97M-V": -8.8, "PBE0-D3(BJ)": -7.2, "r²SCAN-D4": -6.6, "ωB97M(2)": -9.6, "CCSD(T)": -9.2}, "spread_across_methods_in_powers_of_ten": 3.0, "in_ωB97M-V": {"set_by": "the saddle", "ΔH_kJ_per_mol": 157, "log10_of_the_prefactor_of_exp(−ΔH/RT)_per_s": 3.4}}}, "species": [{"species": "RhCp(cod)", "name": "(1,5-cyclooctadiene)(cyclopentadienyl)rhodium", "formula": "C13H17Rh", "spin": "singlet", "spins_tried": ["singlet", "triplet"], "starts_relaxed": {"by the learned potential": 54, "by DFT, until clearly higher": 4}, "in_PBE0-D3(BJ)": {"bonds_to_the_centre": [{"ligand": "Cp", "count": 1, "binds": "by 5 of its 5 possible donor atoms", "distances_Å": {"Rh–C": [2.209, 2.234, 2.256, 2.276, 2.283]}, "sum_of_those_bonds'_orders": 1.06, "ligand's_intrinsic_charge_e": -0.4}, {"ligand": "cod", "count": 1, "binds": "by 4 of its 4 possible donor atoms", "distances_Å": {"Rh–C": [2.097, 2.098, 2.104, 2.111]}, "sum_of_those_bonds'_orders": 2.04, "ligand's_intrinsic_charge_e": -0.32}], "angles_degrees": {"Cp–Rh–cod": [179]}, "centre's_charge_e": {"intrinsic": 0.72, "Bader": 0.48}, "dipole_moment_D": 0.09, "highest_filled_level_eV": -5.48, "orbital_gap_eV": 5.19, "zero_point_energy_kJ_per_mol": 702.2, "entropy_at_298_K_J_per_mol_K": 459, "strongest_harmonic_infrared_bands_[cm⁻¹,km/mol]": [[801, 80], [3004, 135], [3061, 102], [3096, 57], [3151, 68]], "atoms_Å": "Rh 0.000 0.000 0.000; C 1.344 -1.582 -0.951; C 0.639 -2.134 0.165; C 1.062 -1.471 1.342; C 1.952 -0.440 0.937; C 2.159 -0.544 -0.475; H 1.249 -1.901 -1.977; H -0.056 -2.958 0.118; H 0.746 -1.686 2.349; H 2.449 0.258 1.593; H 2.807 0.083 -1.068; C -2.108 1.855 1.219; C -2.811 0.530 0.933; C -2.076 -0.290 -0.097; C -1.618 0.205 -1.340; C -1.869 1.627 -1.805; C -0.701 2.545 -1.454; C 0.022 2.086 -0.212; C -0.610 1.745 1.006; H -2.305 2.163 2.247; H -2.507 2.653 0.588; H -3.855 0.690 0.632; H -2.846 -0.058 1.853; H -2.286 -1.355 -0.047; H -1.499 -0.525 -2.135; H -2.800 1.995 -1.367; H -2.030 1.631 -2.886; H 0.019 2.533 -2.275; H -1.030 3.588 -1.351; H 1.050 2.434 -0.143; H -0.009 1.845 1.905"}}, {"species": "H2", "name": "hydrogen", "formula": "H2", "smiles": "[H][H]", "spin": "singlet"}, {"species": "RhH(cod)", "name": "(1,5-cyclooctadiene)hydridorhodium", "formula": "C8H13Rh", "spin": "singlet", "spins_tried": ["singlet", "triplet"], "starts_relaxed": {"by the learned potential": 46, "by DFT, until clearly higher": 3}, "in_PBE0-D3(BJ)": {"bonds_to_the_centre": [{"ligand": "H", "count": 1, "distances_Å": {"Rh–H": 1.595}, "bond_order": 0.71, "relaxed_force_constant_N_per_m": 213, "ligand's_intrinsic_charge_e": -0.27}, {"ligand": "cod", "count": 1, "binds": "by 4 of its 4 possible donor atoms", "distances_Å": {"Rh–C": [2.041, 2.046, 2.176, 2.211]}, "sum_of_those_bonds'_orders": 2.0, "ligand's_intrinsic_charge_e": -0.14}], "angles_degrees": {"H–Rh–cod": [134]}, "centre's_charge_e": {"intrinsic": 0.41, "Bader": 0.33}, "dipole_moment_D": 2.06, "highest_filled_level_eV": -5.74, "orbital_gap_eV": 4.31, "zero_point_energy_kJ_per_mol": 498.9, "entropy_at_298_K_J_per_mol_K": 381, "strongest_harmonic_infrared_bands_[cm⁻¹,km/mol]": [[1959, 346], [3011, 42], [3020, 39], [3070, 53], [3101, 34]], "atoms_Å": "Rh 0.000 0.000 0.000; H -0.154 -1.515 -0.474; C 1.824 0.113 2.304; C 1.391 1.584 2.217; C 0.240 1.797 1.267; C 0.396 2.139 -0.062; C 1.714 2.304 -0.773; C 2.707 1.165 -0.500; C 2.021 -0.168 -0.271; C 1.648 -0.645 1.017; H 2.864 0.045 2.652; H 1.221 -0.392 3.063; H 2.232 2.210 1.912; H 1.106 1.931 3.213; H -0.737 1.959 1.717; H -0.465 2.572 -0.571; H 1.506 2.340 -1.844; H 2.171 3.269 -0.520; H 3.337 1.403 0.361; H 3.385 1.079 -1.351; H 2.224 -0.923 -1.024; H 1.611 -1.724 1.145"}}, {"species": "CpH", "name": "cyclopentadiene", "formula": "C5H6", "smiles": "C1=CCC=C1", "spin": "singlet"}], "run_times": ["search over shapes, conformers and spins, with the learned potential OrbMol-v2, 4 runs (2 to 31 atoms): 10 to 250 s each on 4 vCPUs (AMD EPYC, Intel Xeon).", "PBE0-D3(BJ) relaxations and vibrations, in the DFT code (31 atoms): 499 s on 16 vCPUs (AMD EPYC).", "single points in four functionals, with PBE0's charges and bond orders, in the DFT code, 2 runs (31 to 33 atoms): 249 to 318 s each on 16 vCPUs (AMD EPYC).", "PBE0-D3(BJ) relaxations and vibrations, in the DFT code, 2 runs (2 to 11 atoms): 3 to 23 s each on 4 vCPUs (AMD EPYC).", "single points in four functionals, with PBE0's charges and bond orders, in the DFT code, 2 runs (2 to 11 atoms): 10 to 40 s each on 4 vCPUs (AMD EPYC).", "PBE0-D3(BJ) relaxations and vibrations, in the DFT code (22 atoms): 546 s on 8 vCPUs (AMD EPYC).", "single points in four functionals, with PBE0's charges and bond orders, in the DFT code (22 atoms): 552 s on 8 vCPUs (AMD EPYC).", "PBE0 single points without and with spin–orbit coupling, in the DFT code, 2 runs (31 to 33 atoms): 19 to 21 s each on 16 vCPUs (AMD EPYC).", "CCSD(T) in a triple-zeta basis, and MP2 in a quadruple-zeta one, in the DFT code, 2 runs (31 to 33 atoms): 109 to 118 s each on one H200.", "PBE0 single points without and with spin–orbit coupling, in the DFT code, 2 runs (2 to 11 atoms): 3 to 6 s each on 4 vCPUs (AMD EPYC).", "CCSD(T) in a triple-zeta basis, and MP2 in a quadruple-zeta one, in the DFT code (2 atoms): 3 s on 4 vCPUs (AMD EPYC).", "PBE0 single points without and with spin–orbit coupling, in the DFT code (22 atoms): 22 s on 8 vCPUs (AMD EPYC).", "CCSD(T) in a triple-zeta basis, and MP2 in a quadruple-zeta one, in the DFT code (22 atoms): 533 s on 32 vCPUs (AMD EPYC).", "CCSD(T) in a triple-zeta basis, and MP2 in a quadruple-zeta one, in the DFT code (11 atoms): 24 s on 8 vCPUs (AMD EPYC).", "search for the saddle point, with the learned potential OrbMol-v2 (33 atoms): 1,109 s on 4 vCPUs (AMD EPYC).", "PBE0-D3(BJ) saddle search and vibrations, in the DFT code (33 atoms): 539 s on 16 vCPUs (AMD EPYC)."]}